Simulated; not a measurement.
{"formula": "SrHgSn", "space_group": "P6_3mc", "property": "orbital make-up of the electronic states", "method": {"name": "r²SCAN, with Löwdin's projections of the states", "program": "our DFT code", "known_error": "In our tests on 61 crystals, our DFT code and VASP agreed within 0.05 eV on a centre and 1 point on a share nine times in ten, but another choice of orbitals often changes a share by 10 to 60% of itself, and typically moves a centre by 0.1 eV, or by 0.3 for an early metal's d and 0.7 for a metal's p."}, "notes": ["Our DFT code projects the states on free atoms' orbitals, made orthogonal by Löwdin's method, and our own script averages over energy, so counts and shares are approximate.", "A shell's centre is the mean energy of the middle 80% of its filled states, over all its element's atoms, and its marks are the means around their 10% and 90% points. Its count includes its share of the bonds, so a formally empty shell has one too.", "Energies are from the Fermi level, and states are counted down to −17 eV. A shell may have gaps between its marks, so its centre is a mean and needn't be a level. Weight in a distant band can pull a mark far out, and the centre too.", "Densities of states are of both spins, and are converged to about 5%, except beside narrow peaks and in dips. Those at the Fermi level are averaged over about 0.1 eV, so beside a steep edge they take in its tail.", "The rest of the states lies in shells that aren't named, such as most elements' outer s, or in no orbital, as between the atoms. Most metals' empty p shells aren't projected on, so their neighbours' counts and shares take in part of that weight.", "The empty d shell of Sr is projected on for the shares, and not for the counts.", "The d shell of Sr is wide enough to take in part of the neighbours' states, so its weight at the Fermi level can be too high.", "These states are calculated without spin–orbit coupling, which would split Hg 5d and Sn 5p."], "caution": "The crystal's structure or ground state is in some doubt; see the notes after the results.", "structure": {"cell": {"a": 4.932, "c": 8.345}, "sites": [["Sr", "2a", 0, 0, 0], ["Hg", "2b", "1/3", "2/3", 0.2046], ["Sn", "2b", "1/3", "2/3", 0.7825]], "relaxed_in": "r²SCAN", "starting_structure": "a calculated one from the Materials Project"}, "values": {"filled_shells": {"Hg 5d": {"electrons_per_atom": 9.9, "centre_eV": -8.08, "lower_mark_eV": -8.6, "upper_mark_eV": -7.6}, "Sn 5s": {"electrons_per_atom": 1.7, "centre_eV": -7.68, "lower_mark_eV": -9.3, "upper_mark_eV": -4.2}, "Sn 5p": {"electrons_per_atom": 3.9, "centre_eV": -2.33, "lower_mark_eV": -5.9, "upper_mark_eV": -1.0}}, "states_at_the_fermi_level_per_eV_per_atom": 0.08, "mean_states_per_eV_per_atom_in_ranges_from_the_fermi_level": {"−1.5 to 0 eV": 0.33, "−0.3 to 0 eV": 0.056, "0 to 0.3 eV": 0.21, "0 to 1.5 eV": 0.49}, "shares_at_the_fermi_level_percent": {"Sn 5p": 42, "Sr 4d": 26, "Sn 5s": 5, "Hg 5d": 3, "the rest": 25}, "states_at_the_fermi_level_per_eV_per_atom_of_its_element": {"Sr 4d": 0.062, "Hg 5d": 0.006, "Sn 5s": 0.012, "Sn 5p": 0.1}}, "ground_state": {"method": "r²SCAN", "program": "our DFT code", "energy_above_hull_meV_per_atom": 0, "magnetic_order": "none"}, "notes_on_the_results": {"notes": ["Within 1.5 eV of the Fermi level the density of states, per eV and atom and averaged over about 0.1 eV, is highest (0.89) at +0.60 eV. It stays above half of that from +0.38 to +0.97 eV. Within 1.5 eV of the Fermi level it is lowest (0.051) at −0.10 eV.", "The remaining notes are on the crystal's structure and ground state.", "Learned potentials relaxed some other structures of this formula and put them higher, and DFT didn't calculate them, so one may still be lower."]}, "run_times": {"this_property": ["Our DFT code, r²SCAN single point with density of states, 2 runs (6 atoms, 320 k-points, 1,800-point k-mesh for the density of states): 47 to 48 s each on 4 vCPUs (AMD EPYC).", "Of these, the runs added for the analysis of the shells (methods run: r²SCAN) used 3.1 vCPU-minutes.", "Of these, the runs added for the analysis of the Fermi level (methods run: r²SCAN) used 3.2 vCPU-minutes.", "A calculation may also rest on runs that weren't added for it."]}}